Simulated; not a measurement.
{"formula": "NaLaMgWO6", "space_group": "C2/m", "property": "band gap under pressure", "method": {"name": "r²SCAN, from cells of slightly less and more volume with the shape and atoms relaxed, at 0 K", "program": "dft", "known_error": "In our tests of r²SCAN on nine mostly stiff crystals without moments, the gap's dE/d ln V was on average 1.0 eV from the measured one and its dE/dP 7 meV per GPa, though a soft crystal's error per GPa can be many times that."}, "notes": ["The slopes leave out spin–orbit coupling, which can change them.", "The remaining notes are on the crystal's structure and ground state.", "In a wide-gap oxide of Ti, V, Nb, Ta, Mo or W, the gap in r²SCAN is typically 0 to 15% below the measured edge of absorption, by our tests."], "caution": "Some of these results are doubtful; see the notes after them.", "values": {"gap_slope_with_pressure_meV_per_GPa": 12.3, "gap_slope_with_log_volume_eV": -1.69, "least_direct_gap_slope_with_log_volume_eV": -1.16, "hydrostatic_bulk_modulus_GPa": 137}, "structure": {"cell": {"a": 7.768, "b": 7.857, "c": 7.874, "beta": 90.13}, "sites": [["Na", "4g", 0, 0.248, 0], ["La", "4h", 0, 0.2469, 0.5], ["Mg", "4i", 0.252, 0, 0.7547], ["W", "4i", 0.2486, 0, 0.2331], ["O", "4i", 0.0101, 0, 0.2062], ["O", "4i", 0.1969, 0, 0.4941], ["O", "4i", 0.3027, 0, 0.009], ["O", "4i", 0.4902, 0, 0.3083], ["O", "8j", 0.2517, 0.2406, 0.2671]], "relaxed_in": "r²SCAN", "starting_structure": "a measured one from the Crystallography Open Database"}, "ground_state": {"method": "r²SCAN", "program": "dft", "energy_above_hull_meV_per_atom": 0, "band_gap_eV": 3.56, "band_gap_with_spin_orbit_eV": 3.52, "magnetic_order": "none"}, "notes_on_the_results": {"notes": ["With 2% less and more volume (steps of 0.02 in ln V), and the shape and atoms relaxed, the pressure changes by +2.88 and −2.62 GPa, which is a bulk modulus of 137 GPa. Each 1% of volume changes a by 0.36%, b by 0.25% and c by 0.39%, and the angles too.", "The r²SCAN gap changes by +35 meV when squeezed and by −33 meV when stretched, so dE/d ln V is −1.69 eV and dE/dP is 12.3 meV per GPa.", "The least direct gap changes by +24 meV when squeezed and by −23 meV when stretched, so its dE/d ln V is −1.16 eV and its dE/dP is 8.5 meV per GPa.", "Its elastic constants didn't settle whether the structure is mechanically stable, and these results are for it with its symmetry kept."]}, "run_times": {"this_property": ["r²SCAN relaxation in a fixed cell, 7 runs (20 atoms, 150 k-points): from 16 s (2 steps) to 30 s (6 steps) on 16 vCPUs (AMD EPYC), summing to 2.9 min.", "r²SCAN single point with band energies, 3 runs (20 atoms, bands at 56 k-points): from 6 s (32 k-points) to 10 s (36 k-points) on 16 vCPUs (AMD EPYC), summing to 24 s.", "Together these used 53 vCPU-minutes."]}}